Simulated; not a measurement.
{"title": "A matched pair for the selective deposition of HfO₂: HfI₄, with no inhibitor, on Cu(111) and on TiO₂", "precursor": "HfI₄ [hafnium tetraiodide]", "series": ["Selective deposition: each precursor, with no inhibitor, on two surfaces. The first is bare Cu(111), and the second is amorphous TiO₂ with 4.1 OH per nm²", "Selective deposition: HfI₄ [hafnium tetraiodide], with no inhibitor, on two surfaces. The first is bare Cu(111), and the second is each member in turn"], "method": "Plane-wave PAW DFT, on periodic slabs. Learned potentials quenched any glass and proposed the poses and paths, and r²SCAN+rVV10 refined the lowest, so it gives the structures, bond lengths and charges. The other functionals' energies are single points on those structures, with hybrids only where the slab has a gap. A lower pose or path may exist, and only a few sorts of first reaction were searched.", "known_errors": "Such calculations failed our test of whether they predict a measured selectivity. A kinetic rule, which we fixed beforehand, turned their energies into a call of growth on one surface, on the other, or with no selectivity. It was right for 22 of 50 published cases (44%), where always saying “no selectivity” is right for 25. Of the 25 selective cases it got 6 and had 3 backwards, and it called 9 of the other 25 selective. Where all the functionals agreed it was right for 19 of 38. On 24 further cases it got 11, as does that same guess. This tests the slabs, the energies and that rule together, and says nothing of any one energy's accuracy. The simpler comparisons of rates that are given here weren't tested themselves, and neither they nor the methods' agreement should be read as a forecast of whether or where a film grows. Each surface is one small, ideal patch, which is taken to stay as it is. A rate is that of the most reactive site that was found, however scarce, so a face with few such sites can seem as reactive as one with many. Steps, grain boundaries, dirt, later reactions, the precursor's decomposition in the gas and the growth of nuclei are left out, so a ratio of first steps' rates isn't a film's selectivity. This method's transition states missed our check against measurements: r²SCAN+rVV10 put 18 of 19, mostly of small molecules on silicon and metals, lower against the gas than experiments do, and was off by 0.38 eV on average (76% of their mean size, or 3.7 decades in a rate at 250 °C), and rev-vdW-DF2 by 0.30 eV (59%). A second check judged r²SCAN+rVV10's mean errors by pass marks that we fixed beforehand. Its measurements are mostly of small molecules, and its desorptions mostly of weakly bound ones, near 200 K. The 55 free-energy barriers to desorption from metals were 22% off, mostly too high, which passes, but is no better than guessing one value for all (rev-vdW-DF2 was 30% off, mostly too low, and misses). Without Au and Ag r²SCAN+rVV10's error is 32%, which would miss. The 31 on bare oxides and graphite were 18% off, which passes (rev-vdW-DF2 was 29% off, and misses). The 20 prefactors of desorption were 1.5 decades off, mostly too high, which only just passes, but is no better than guessing one value for all. The 16 free-energy barriers to a first reaction on metals were 26% off, mostly too low, which misses (rev-vdW-DF2 was 26% off, mostly too low, and misses). The 14 free-energy barriers to a layer's decomposition on metals were 51% off, mostly too high, which misses, and is no better than guessing one value for all (rev-vdW-DF2 was 50% off, and misses). The worst was four times too high, in a perfect layer that left its fragments no free site, and 3 more layers gave no value. The 10 chances that a precursor reacts at a collision were 4.2 decades off, too high in 8, which misses, and is no better than guessing one value for all (rev-vdW-DF2 was 4.0 decades off, too high in 8, and misses). About half of those references are our estimates from the dose that saturates a face, whereas the calculation is for its best site. The 12 chances that H₂ or CH₄ reacts at a collision with a metal were 1.6 decades off, too high in 12, which passes (rev-vdW-DF2 was 1.0 decades off, too high in 10, and passes). The 43 full layers' densities were 27% off, which misses. On metals the outcome was right for 42 of 43 molecules that react on heating, and 18 of 27 that leave whole, which misses. Another 5 of its slowest cases hadn't ended. No rate was checked for a precursor of Mo, Ru or Hf, on a native oxide, or for any precursor on a layer.", "definitions": "Energies are electronic ones, in eV, with no zero-point term. A binding energy, a top and a reaction energy count from the surface and the molecule apart, and are negative where they lie lower. A reaction's top is its highest saddle, or what stands in for one, and its products may lie higher still. Its barrier is that top above the whole molecule's bound state, as it's given. No barrier was searched between that state and the gas or a path's start, so the desorption barrier is taken as the binding's size. A reaction's values are those of the site where its path was followed, and its product may lie lower at another. A table of the fastest reaction's rates takes each method's own fastest at each temperature. A star marks what is bound to the surface, and ·H a molecule or ligand that has taken up a hydrogen.", "rates": {"about": "Rates are by transition-state theory, from each named method's energies on r²SCAN+rVV10's structures, with a value for each temperature. The spread is the range of the methods' logarithms. rev-vdW-DF2 and optB88-vdW are close kin, so their agreement shows little. Gases are ideal, with their translation, rigid rotation, symmetry number and spin. Calculated vibrations are r²SCAN+rVV10's harmonic ones, of the whole molecule and of the surface's light atoms that it engages. A small imaginary one counts as real, and any under 50 cm⁻¹ is raised to that. Estimated vibrations come from a rule of ours, which turns a gas's rigid motions into soft vibrations and is fitted to calculated ones, so their prefactors are only typical ones. On 919 calculated states, most of them outside that fit, it misses the free energy's thermal part by 12% on average (about 13-fold in a rate at 280 °C), and by far more with bulky ligands, so it's shifted to match a like calculated state where there is one. Every site is taken to cover 0.2 nm², to match the calculated one, to ignore its neighbours and to trap each molecule that strikes it while it's empty. Desorption follows from that by detailed balance. “At once” marks a constant over kT/h, about 10¹³ s⁻¹, where this theory fails and no spread is given. A reaction's rate is how fast an unreacted site is converted for good, if that were its only reaction. A product can fall back until its by-product leaves, or until a further step uses it up, which is assumed to take a second. Only the time that a site spends unreacted is counted, so a rate can exceed that step's. The rate includes the wait for a molecule, so it can't exceed the collisions, and methods that all reach that limit may still differ on the barrier. Tunnelling, other conformers and a weakly bound molecule's free gliding are left out, so the spread isn't the whole error. These are single steps on an ideal face, and not rates of growth.", "celsius": [150, 250, 350], "pressures_Pa": {"precursor": 10}}, "surfaces": {"Cu(111)": {"is": "bare Cu(111)", "work_function_eV": {"r²SCAN+rVV10": 4.93}}, "TiO₂": {"is": "amorphous TiO₂ with 4.1 OH per nm²", "note": "This is one patch of 1.5 nm² of one glass, whose sites differ from each other and from other patches'. It has a hollow about 5 Å deep. In r²SCAN+rVV10 its three water molecules gain 1.35, 1.05 and 0.44 eV in turn, so the last is too weakly bound to stay even in moist air, and the second would probably desorb in a hot, dry reactor.", "slab's_band_edges_from_the_vacuum_eV": {"r²SCAN+rVV10": {"highest_filled": -7.82, "lowest_empty": -4.6}, "HSE06-D3(BJ)": {"highest_filled": -8.55, "lowest_empty": -4.15}}}}, "precursor_on_the_clean_surfaces": {"Cu(111)": {"cell": "0.88 nm², 64 atoms before the gas, 4×4 k-points and 510 eV", "whole_molecule": {"held_by": "7 bonds between its Hf and the face's Cu and 8 bonds between its I and the face's Cu", "shortest_distances_Å": {"its Hf to the face's Cu": 2.39, "its I to the face's Cu": 2.74}, "its_most_stretched_bond": "Hf–I, by 10%", "bader_charge_of_the_bound_molecule_e": -0.05, "binding_energy_eV": {"r²SCAN+rVV10": -2.83, "rev-vdW-DF2": -2.14, "optB88-vdW": -2.1, "spread": "0.73 eV (26%)"}, "vibrations": "calculated", "desorption": {"log10_prefactor_per_second_at_250_C": 17.4, "log10_rate_constant_per_second": {"r²SCAN+rVV10": [-15.0, -8.8, -4.6], "rev-vdW-DF2": [-6.8, -2.1, 1.0], "optB88-vdW": [-6.3, -1.8, 1.3], "spread": [8.7, 7.0, 5.9]}}}, "fastest_reaction_by_r²SCAN+rVV10_at_250_C": {"equation": "HfI₄ → HfI₃* + I*", "doubts": ["Some of these results are doubtful; see the notes after them."], "sort": "scission of its Hf–I bond", "lengths_at_its_top_Å": {"Hf–I, parting": 3.89}, "bader_charge_of_the_gas's_atoms_at_its_end_e": 0.03, "barrier_eV": {"r²SCAN+rVV10": 0.2, "rev-vdW-DF2": 0.16, "optB88-vdW": 0.14, "spread": "0.06 eV (30%)"}, "top_eV": {"r²SCAN+rVV10": -2.63, "rev-vdW-DF2": -1.97, "optB88-vdW": -1.96, "spread": "0.67 eV (25%)"}, "reaction_energy_eV": {"r²SCAN+rVV10": -2.74, "rev-vdW-DF2": -2.12, "optB88-vdW": -2.14, "spread": "0.62 eV (23%)"}, "vibrations": "calculated", "log10_prefactor_per_second_at_250_C": 12.3, "notes_on_the_results": {"doubts": ["By r²SCAN+rVV10 at 250 °C its product mostly falls back, so its rate rests on the assumed further step, and would be higher if that is quicker, as when its parts move apart on the metal or one of them desorbs."]}}, "log10_rate_of_the_fastest_reaction_per_site_per_second": {"r²SCAN+rVV10": [-0.8, -0.6, -0.4], "rev-vdW-DF2": [0.0, 0.1, 0.1], "optB88-vdW": [0.8, 0.7, 0.6], "spread": [1.6, 1.3, 1.0]}}, "TiO₂": {"cell": "1.46 nm², 117 atoms before the gas, 1×1 k-points and 540 eV", "whole_molecule": {"held_by": "2 bonds between its Hf and the face's O and 1 bond between its I and the face's Ti", "shortest_distances_Å": {"its Hf to the face's O": 2.13, "its I to the face's Ti": 2.94}, "its_most_stretched_bond": "Hf–I, by 15%", "bader_charge_of_the_bound_molecule_e": 0.08, "binding_energy_eV": {"r²SCAN+rVV10": -2.26, "rev-vdW-DF2": -1.84, "optB88-vdW": -2.1, "HSE06-D3(BJ)": -2.77, "ωB97M-V": -2.44, "spread": "0.93 eV (41%)"}, "vibrations": "calculated", "desorption": {"log10_prefactor_per_second_at_250_C": 18.6, "log10_rate_constant_per_second": {"r²SCAN+rVV10": [-6.8, -2.0, 1.3], "rev-vdW-DF2": [-1.9, 2.0, 4.7], "optB88-vdW": [-5.0, -0.5, 2.6], "HSE06-D3(BJ)": [-13.0, -6.9, -2.8], "ωB97M-V": [-9.1, -3.8, -0.2], "spread": [11.1, 8.9, 7.5]}}}, "fastest_reaction_by_r²SCAN+rVV10_at_250_C": {"equation": "O–H* + HfI₄ → O–HfI₃* + HI", "sort": "exchange of its I with the face's O–H", "lengths_at_its_top_Å": {"O–H, parting": 1.52, "H–I, forming": 1.74, "Hf–O, forming": 2.1}, "barrier_eV": {"r²SCAN+rVV10": 0.65, "rev-vdW-DF2": 0.55, "optB88-vdW": 0.54, "HSE06-D3(BJ)": 0.7, "ωB97M-V": 0.77, "spread": "0.23 eV (35%)"}, "top_eV": {"r²SCAN+rVV10": -1.61, "rev-vdW-DF2": -1.29, "optB88-vdW": -1.56, "HSE06-D3(BJ)": -2.07, "ωB97M-V": -1.67, "spread": "0.78 eV (48%)"}, "reaction_energy_with_the_by_product_in_the_gas_eV": {"r²SCAN+rVV10": -1.26, "rev-vdW-DF2": -1.08, "optB88-vdW": -1.26, "HSE06-D3(BJ)": -1.63, "ωB97M-V": -1.43, "spread": "0.55 eV (44%)"}, "desorption_barrier_of_the_by_product_eV": {"r²SCAN+rVV10": 0.52, "rev-vdW-DF2": 0.41, "optB88-vdW": 0.53, "HSE06-D3(BJ)": 0.64, "ωB97M-V": 0.54, "spread": "0.23 eV (44%)"}, "vibrations": "calculated", "log10_prefactor_per_second_at_250_C": 12.9}, "log10_rate_of_the_fastest_reaction_per_site_per_second": {"r²SCAN+rVV10": [4.0, 3.9, 3.9], "rev-vdW-DF2": [4.0, 3.9, 3.9], "optB88-vdW": [4.0, 3.9, 3.9], "HSE06-D3(BJ)": [3.9, 3.9, 3.9], "ωB97M-V": [4.0, 3.9, 3.9], "spread": [0.1, 0.0, 0.0]}, "other_reactions": [{"equation": "HfI₄ → HfI₃* + I*", "r²SCAN+rVV10": {"top_eV": -1.46, "reaction_energy_eV": -1.72}, "notes_on_the_results": {"doubts": ["At 250 °C its product mostly falls back."]}}]}}, "comparison": {"about": "These are calculated steps on ideal slabs, and no forecast of whether or where a film grows, even where the methods agree. A rule that we built on such steps called 22 of 50 published cases of selective deposition rightly (44%), where always saying “no selectivity” gets 25. What follows comes from the same states as the rates above. The precursor's uptake is how often an empty site gains it for at least a second. Where the bound molecule stays that long, every collision is assumed to count, less any that a calculated saddle before that state turns back. Otherwise it's the collisions times the chance of its likeliest reaction that leaves its central atom there. It has a range where a product can fall back or carry that atom off, or where the whole molecule, if it ignored its neighbours, would fill most sites but leaves within a second, as the further step that uses that state up takes a second or no time. Where r²SCAN+rVV10 has a by-product leave within that second, its calculated exit is the further step, and gives no range.", "log10_of_the_precursor's_uptake_on_Cu(111)_over_that_on_TiO₂": {"r²SCAN+rVV10": [0.0, 0.0, 0.0], "rev-vdW-DF2": [0.0, 0.0, -0.9], "optB88-vdW": [0.0, 0.0, -0.8], "spread": [0.0, 0.0, 0.9]}, "at_250_C": "By r²SCAN+rVV10, on Cu(111) the precursor binds by 2.8 eV and stays, and is assumed to be taken up at every collision, which is an upper limit, as any barrier on its way in is left out. On TiO₂ the precursor binds by 2.3 eV and stays, and is assumed to be taken up at every collision, which is an upper limit, as any barrier on its way in is left out. Its calculated uptake is within tenfold on the two by all 3 methods. It's over 1 s⁻¹ on both by all 3 methods."}, "run_times": {"about": "Measured hours of all the calculations that this pair draws on, most of which other records share. A card is a GPU.", "programs": ["dft", "dft", "PET-MAD-S 1.6.0", "simple-dftd3 1.7"], "r²SCAN+rVV10": {"core_hours": 139.46}, "rev-vdW-DF2": {"core_hours": 9.42}, "optB88-vdW": {"core_hours": 11.9}, "HSE06-D3(BJ)": {"core_hours": 10.36, "card_hours": 0.03}, "ωB97M-V": {"core_hours": 34.11, "card_hours": 0.07}, "searches, and other runs": {"core_hours": 81.29, "card_hours": 0.06}}}